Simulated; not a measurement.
{"formula": "Li2Cu2TiS4", "space_group": "I-42m", "property": "band gap", "method": {"name": "HSE06, without phonons or spin–orbit coupling, but for the values that name the coupling", "program": "dft", "known_error": "In our tests on nine compounds of Cu with an early transition metal, HSE06 was usually too wide, by 0.3 eV on average, and in two such oxides of Ag it was within 0.25."}, "notes": ["Coordinates of k are in the reciprocal axes of the conventional cell."], "structure": {"cell": {"a": 5.501, "c": 11.268}, "sites": [["Li", "4e", 0, 0, 0.2677], ["Cu", "4c", 0, 0.5, 0], ["Ti", "2a", 0, 0, 0], ["S", "8i", 0.2379, 0.2379, 0.1153]], "relaxed_in": "r²SCAN", "starting_structure": "a calculated one, made by putting other elements into a structure from the Materials Project or the Crystallography Open Database and relaxing it with the learned potential PET-OMat"}, "values": {"band_gap_eV": 2.73, "gap_type": "indirect", "valence_top_at": "zone-boundary point k = (0.5, 0.5, 0)", "conduction_bottom_at": "zone-boundary point k = (0, 0, 1)", "least_direct_gap_eV": 2.91, "least_direct_gap_at": "zone-boundary point k = (0.5, 0.5, 0)", "band_gap_with_spin_orbit_eV": 2.73}, "ground_state": {"method": "r²SCAN", "program": "dft", "energy_above_hull_meV_per_atom": 3, "band_gap_eV": 1.84, "magnetic_order": "none"}, "notes_on_the_results": {"notes": ["Spin–orbit coupling doesn't change the gap in r²SCAN on this structure, and so is taken not to change HSE06's."]}, "run_times": {"this_property": ["HSE06 single point with band energies (9 atoms, 75 k-points, bands at 7 k-points): 19 s on 16 vCPUs (AMD EPYC).", "r²SCAN+SOC single point with band energies (9 atoms, 75 k-points, with a search for the band edges over many further k-points): 17 s on 16 vCPUs (AMD EPYC).", "Together these used 9.6 vCPU-minutes.", "Of these, the runs added for a study of the band edges with spin–orbit coupling (methods run: r²SCAN+SOC) used 4.5 vCPU-minutes.", "A calculation may also rest on runs that weren't added for it."]}}